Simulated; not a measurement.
{"material": "amorphous Si₆₁B₃₉ oxynitride with 23% N", "nominal_atomic_percent": {"B": 14.89, "N": 14.22, "O": 47.6, "Si": 23.29}, "how_its_cells_were_made": "The learned potential PET-MAD-S 1.6 cooled 6 melts of about 100 atoms (starting temperature 3900 to 4500 K) at 110 to 120 K/ps, with its pressure corrected to DFT's, to 45% of their starting temperature, and then to 300 K in a few ps. VASP, in r²SCAN+rVV10 without spin, then relaxed each glass's atoms and volume at 0 K. Springs kept the hot anions from pairing. So fast a quench leaves more disorder than a real glass has, and the composition may really crystallise or unmix.", "caution": "Some of these results are doubtful; see the notes after them.", "cells": 6, "density": {"method": "The volume that VASP's r²SCAN+rVV10 gave after the learned potential's quench.", "known_error": "It was 4% from the measured density (root mean square) in 45 oxide glasses and dense films.", "g_per_cm3": 2.17}, "thermal_conductivity": {"method": "Calculated by the harmonic theory of Allen and Feldman, in r²SCAN+rVV10 without spin, by our plane-wave PAW DFT code. That relaxed each cell's atoms again at its volume, to 0.003 eV/Å, and found its force constants by perturbation theory, at 500 eV and Γ. They were interpolated to 4×4×4 wavevectors, with the long-ranged forces of the Born charges. A mode's diffusivity sums its couplings to the others by the heat flux, and we gave that sum's delta function a Gaussian's standard deviation of 1.7 to 1.8 meV, which is four spacings of the lower half of the modes. The modes have Bose–Einstein statistics, and the structure is frozen at every temperature. Anharmonicity, the long free paths of sound waves, any electrons' heat and a film's interfaces are left out.", "known_error": "It usually reads low, and it failed its check on films. For about 55 bulk oxide glasses at room temperature, it gave a median 0.8 of the measured value, and 0.65 to 1.1 for eight in ten. About a quarter of those were measured as diffusivities, which we multiplied by our own heat capacities. For 19 oxide and nitride films the median was 0.8 too, but that range was 0.5 to 1.6, and it predicted the changes between one laboratory's films no better than assuming none. In–Zn and In–Ga–Zn oxides read 0.45 to 0.75, and no oxide of Hf or Zr could be checked. Other temperatures are nearly unchecked, and the cold values can be much lower still, as Si₃N₄'s was at 100 K.", "numerical_tests": "In tests on three to fourteen oxide cells each, other k-points, a higher cutoff or HSE06 moved the value at 300 K by under 2%. Twice the atoms moved Al₂O₃'s by 2%, and SiO₂'s by −1 ± 8%. VASP's force constants, with our own sum, agreed within 3% in two cells.", "at_300_k_w_per_m_k": 0.811, "its_standard_error_over_the_cells": 0.03, "by_cell_at_300_k_w_per_m_k": {"1": 0.843, "2": 0.802, "3": 0.913, "4": 0.76, "5": 0.71, "6": 0.839}, "thermal_diffusivity_at_300_k_mm2_per_s": 0.484, "by_temperature_w_per_m_k": {"100 K": 0.376, "150 K": 0.536, "200 K": 0.653, "250 K": 0.742, "300 K": 0.811, "400 K": 0.91, "500 K": 0.974, "600 K": 1.02}}, "minimum_thermal_conductivity": {"method": "Cahill and Pohl's formula, for comparison, with the speeds of sound from Voigt's averages of VASP's r²SCAN+rVV10 elastic constants. For those a learned potential proposed how the ions follow a strain.", "known_error": "For about 75 oxides and nitrides, the value at 300 K was a median 1.0 times the measured one, and 0.7 to 1.6 for eight in ten. Such cells' Young's moduli average about a fifth under the measured ones, so the speeds are probably a tenth low.", "longitudinal_and_transverse_speeds_km_per_s": [6.53, 3.65], "at_300_k_w_per_m_k": 1.1, "at_high_temperature_w_per_m_k": 1.4}, "thermodynamics": {"method": "Our harmonic sums over the same r²SCAN+rVV10 modes of our DFT code, at constant volume.", "known_error": "They weren't checked against measurements. They leave out anharmonicity, expansion, the glass transition and the configurational entropy.", "heat_capacity_j_per_g_k": {"100 K": 0.259, "150 K": 0.413, "200 K": 0.549, "250 K": 0.668, "300 K": 0.771, "400 K": 0.933, "500 K": 1.05, "600 K": 1.13}, "vibrational_entropy_at_300_k_j_per_k_and_mole_of_atoms": 12.5, "zero_point_energy_mev_per_atom": 116.0}, "vibrations": {"method": "Our sums over the same harmonic r²SCAN+rVV10 modes and Allen–Feldman diffusivities of our DFT code, with the cells pooled. A participation ratio is 1 where all atoms share a mode's energy equally.", "known_error": "They weren't checked against measurements. In four cells of various glasses, VASP's wavenumbers agreed within about 5 cm⁻¹ (root mean square). So small a cell describes the lowest band poorly, and overstates a localised mode's participation ratio.", "columns": ["per cent of the modes", "their mean diffusivity in mm²/s", "per cent of the conductivity at 300 K", "their mean participation ratio at Γ", "per cent of the infrared intensity at Γ, by the Born charges of every cell"], "by_wavenumber_per_cm": {"0 to 100": [5.0, 0.875, 16.2, 0.41, 0.0], "100 to 200": [10.4, 0.679, 25.4, 0.42, 0.2], "200 to 300": [10.4, 0.563, 19.5, 0.43, 0.6], "300 to 400": [11.1, 0.465, 15.6, 0.45, 2.3], "400 to 500": [10.5, 0.341, 9.4, 0.41, 5.7], "500 to 600": [6.2, 0.307, 4.2, 0.38, 2.8], "600 to 700": [7.5, 0.276, 3.7, 0.27, 2.9], "700 to 800": [6.0, 0.282, 2.4, 0.3, 3.8], "800 to 900": [6.1, 0.191, 1.3, 0.24, 7.7], "900 to 1000": [5.4, 0.14, 0.6, 0.19, 10.8], "1000 to 1100": [6.5, 0.184, 0.7, 0.16, 19.9], "1100 to 1200": [4.8, 0.201, 0.5, 0.14, 10.3], "1200 to 1300": [3.6, 0.175, 0.2, 0.11, 11.4], "1300 to 1400": [3.4, 0.285, 0.2, 0.11, 11.6], "1400 to 1500": [2.3, 0.217, 0.1, 0.09, 5.1], "1500 to 1600": [0.2, 0.045, 0.0, 0.04, 0.4], "1600 to 1700": [0.1, 0.046, 0.0, 0.02, 0.3], "1900 to 2000": [0.3, 0.043, 0.0, 0.02, 2.1], "2000 to 2100": [0.3, 0.051, 0.0, 0.02, 2.0]}}, "dielectric_response": {"method": "Perturbation theory in r²SCAN+rVV10 by our DFT code, on a shifted 2×2×2 mesh, with the ions' part from the harmonic modes at Γ. One soft mode can dominate that part in a cell, so these are medians over every cell.", "known_error": "These weren't themselves checked against measurements. In 356 oxide cells both constants were a median 2% above those of a method in VASP, whose static constant erred by about 25% against measured oxides. That one was 1.6 to 1.8 times too high for five of nine films with much La or Zr, and only 0.4 to 0.6 of the four highest measured constants, those of Nb₂O₅, SrTa₂O₆, LaLuO₃ and a bismuth borate.", "electronic_dielectric_constant": 2.43, "static_dielectric_constant": 4.23, "mean_born_charges_e": {"B": 2.11, "N": -1.93, "O": -1.66, "Si": 3.22}}, "notes_on_the_results": {"caution": ["In these cells, as last relaxed in r²SCAN+rVV10 by our DFT code, boron has only two neighbours within 2 Å at 11 of 89 sites. The learned potential's fast quench often leaves such atoms, which a real glass needn't have. In r²SCAN+rVV10, cells with them typically have a harmonic mode at 1,800 to 2,100 cm⁻¹, which cells without them lack."]}, "run_times": ["r²SCAN+rVV10 relaxation, perturbation theory with a field and Allen–Feldman sums in our DFT code, 6 runs (97 to 102 atoms): 346 to 405 s each on 16 vCPUs (AMD EPYC)."]}